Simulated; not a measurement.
{"formula": "Pu5Pt3", "space_group": "P6_3/mcm", "property": "relaxed structure and formation energy", "method": {"name": "r²SCAN", "program": "dft", "known_error": "On compounds of Pa to Cm in our tests, with or without rVV10, it missed over 50 measured formation enthalpies by 0.07 to 0.08 eV per atom and 147 volumes by 2.2% on average."}, "notes": ["One compound that might be among its lowest competing phases, Pu₃₁Pt₂₀ (space group I4/mcm, with 102 atoms in its primitive cell), went uncalculated, so the energy above the hull may be too low.", "A learned potential took the relaxation's first steps, and DFT finished it. No distortion of lower symmetry was looked for, except any that an order of spins or orbitals brings, so the crystal may be unstable against one.", "The values with spin–orbit coupling rest on a further run, with no atom moved and the spins started along c. All the others leave it out. With Pa to Cm we haven't tested the coupling's effect on the formation energy against measurement, and it can differ much between functionals and between programs.", "The hull is built from a list of measured and predicted phases of these elements, in the same method. Most of those were relaxed by a learned potential and then loosely by DFT, which in a few left the potential's cell as it was.", "In our tests the cohesive energies of 22 transition metals missed by 0.4 eV per atom on average, and a compound carries its elements' errors in proportion.", "In our tests the cohesive energies of Th to Cm missed by up to 1 eV per atom.", "The density takes Pu's mass number as 244.", "The states at the Fermi level are averaged over about 0.1 eV.", "A label such as Pu1 counts that element's sites, in the structure's order.", "The formation energy is relative to distorted δ-Pu (not its usual form, antiferromagnetic in r²SCAN, unlike the real metal) and fcc Pt.", "Our list of phases has no other structure of this formula, so none was compared.", "A partly filled 5f shell has several states in r²SCAN, and a calculation can end in one that is up to 0.1 eV per atom above the lowest, with another gap and another ranking of the magnetic orders. In our tests, r²SCAN's volumes for metals with moments on plutonium ran from 6% too small to 10% too large.", "The moments on plutonium are the spins alone, without the orbital moment, which opposes the spin and is usually as large or larger. The real moments on plutonium, and their order, may be quite different, and in many such metals they vanish. With five 5f electrons plutonium's real moment is about 1 μB at most, and with six it is zero, so a larger spin here doesn't mean a larger real moment.", "Plutonium has no stable isotope, so this crystal is radioactive.", "DFT can miss strong correlation in the 5f bands of plutonium, so the real states at the Fermi level may be quite different.", "r²SCAN can give a metal moments that are too large, or that the real one lacks, and can choose the wrong order."], "caution": "Some of these results are doubtful; see the notes after them.", "values": {"formation_energy_eV_per_atom": -0.836, "energy_above_hull_meV_per_atom": 6, "cohesive_energy_eV_per_atom": 4.99, "band_gap_eV": 0.0, "states_at_fermi_level_per_eV_per_atom": 0.86, "unenhanced_sommerfeld_coefficient_mJ_per_K2_per_mol_of_atoms": 2.04, "density_g_per_cm3": 15.46, "volume_Å3_per_atom": 24.24, "magnetic_order": "antiferromagnetic", "kind_of_order_is_decided_in_this_method": true, "net_moment_μB_per_formula_unit": 0.0, "formation_energy_with_spin_orbit_eV_per_atom": -0.802, "band_gap_with_spin_orbit_eV": 0.0, "states_at_fermi_level_with_spin_orbit_per_eV_per_atom": 1.45, "dimensions_of_bonding": 3, "is_polar": false, "nearest_neighbours_Å": {"Pu–Pt": 2.89, "Pu–Pu": 3.01}, "neighbours": {"Pu1": "8 Pu (2 at 3.01 and 6 at 3.62 Å) and 6 Pt at 3.09 Å", "Pu2": "5 Pt (2 at 2.89, 1 at 3.19 and 2 at 3.21 Å) and 10 Pu (4 at 3.62, 4 at 3.70 and 2 at 3.75 Å)", "Pt": "9 Pu at 2.89 to 3.21 Å"}, "shortest_distances_of_other_pairs_Å": {"Pt–Pt": 3.65}, "lowest_mixture_of_other_formulas": [{"formula": "Pu4Pt3", "space_group": "I-43d", "share_of_atoms": 0.875, "formation_energy_eV_per_atom": -0.959, "structure_is_from": "Alexandria"}, {"formula": "Pu", "space_group": "C2/m", "share_of_atoms": 0.125, "formation_energy_eV_per_atom": -0.025, "lies_below_the_elements_reference": true, "structure_is_from": "the Materials Project"}], "energy_above_that_mixture_meV_per_atom": 6}, "measured": ["Measured at an unlisted temperature: a = 8.490 Å and c = 6.084 Å (Cromer and Larson, Acta Crystallographica B 31, 1758, 1975; COD 2106668). The relaxed volume is 2.1% larger. In the measured cell, the relaxed fractional coordinates put every atom within 0.15 Å of its measured place.", "Measured: density 15.57 g/cm³ (Mn5Si3 type, single crystal, X-ray density, X-ray diffraction).", "Measured: density 15.4 g/cm³ (Mn5Si3 type).", "Measured: volume 23.74 Å³/atom (diffraction).", "Measured: volume 23.78 Å³/atom (diffraction)."], "structure": {"cell": {"a": 8.629, "c": 6.014}, "sites": [["Pu", "4d", "1/3", "2/3", 0], ["Pu", "6g", 0.2507, 0, 0.25], ["Pt", "6g", 0.6202, 0, 0.25]], "relaxed_in": "r²SCAN", "before_relaxation": {"source": "a measured one from the Crystallography Open Database", "space_group": "P6_3/mcm", "cell": {"a": 8.49, "c": 6.084}, "sites": [["Pu", "4d", "1/3", "2/3", 0], ["Pu", "6g", 0.2435, 0, 0.25], ["Pt", "6g", 0.6031, 0, 0.25]]}}, "notes_on_the_results": {"notes": ["The relaxed crystal is itself among the listed phases, one from the Materials Project, and the Materials Project or the COD lists a sample in its space group.", "In its magnetic order, a distortion shifts atoms by up to 0.01 Å, which is averaged out in the structure that is given.", "Spin–orbit coupling's change in the states at the Fermi level is so large that it may come from a sharp peak in the density of states, and is then unreliable."]}, "run_times": {"relaxation_and_ground_state": ["r²SCAN single point (16 atoms, 36 k-points, spin-polarised): 3.9 min on 4 vCPUs (Intel Xeon).", "r²SCAN single point, 46 runs (spin-polarised): from 43 s to 19 min (both of those: 16 atoms, 175 k-points, light settings) on 16 vCPUs (AMD EPYC), summing to 4.1 h.", "r²SCAN single point, 12 runs (16 atoms, 175 k-points, spin-polarised, light settings): 6.5 to 32 min each on 32 vCPUs, summing to 2.8 h.", "r²SCAN relaxation, 5 runs (16 atoms, spin-polarised): from 6.5 min (175 k-points, 9 steps) to 49 min (175 k-points, 8 steps) on 16 vCPUs (AMD EPYC), summing to 1.7 h.", "r²SCAN single point, with its SCF unconverged, 3 runs (16 atoms, 175 k-points, spin-polarised, light settings): 8.5 to 12 min each on 16 vCPUs (AMD EPYC), summing to 30 min.", "r²SCAN single point with band energies (16 atoms, 288 k-points, bands at 96 k-points, spin-polarised): 9.0 min on 16 vCPUs (AMD EPYC).", "r²SCAN single point with density of states (16 atoms, 80 k-points, 640-point k-mesh for the density of states, spin-polarised): 2.5 min on 16 vCPUs (AMD EPYC).", "r²SCAN+SOC single point with density of states (16 atoms, 80 k-points, 640-point k-mesh for the density of states): 33 min on 16 vCPUs (AMD EPYC).", "Together these used 203 vCPU-hours."]}}